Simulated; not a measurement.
{"series": "(Cp)* + O* → cyclo[CCHCHCHCH]* + OH* (Cp is cyclopentadienyl, C5H5), on the clean faces of conductors", "what_changes": "the face", "about": "These values are gathered from the members' own records, and the series may have further members that aren't given here. A pair of members is compared in the methods that have both. The methods disagree on it if two put it in opposite orders, each by more than any stated margin, and it's otherwise too close to tell if one is within that margin. Signs are counted likewise. A percentage is null where the mean size is within the margin. Agreement between methods doesn't show that they're right.", "quantities": [{"quantity": "the reaction's energy, in eV", "methods_and_checks": ["Plane-wave PAW DFT. rev-vdW-DF2 made the structures and vibrations, from starts that learned potentials proposed, and r²SCAN+rVV10, optB88-vdW and RPBE are single points on those structures. optB88-vdW is close kin to rev-vdW-DF2, so their agreement shows little, and RPBE has no dispersion, so it binds large fragments too weakly. A star marks what is adsorbed. Each fragment is alone in its cell on a clean face, where a film that grows is crowded and rough. Energies are electronic, with no zero-point energy unless they say so. Against 9 binding energies of H, O and small molecules on Ru, Rh and Ir, derived from measurements, the mean absolute error was 0.33 eV (29% of the mean size) in rev-vdW-DF2, 0.49 (43%) in r²SCAN+rVV10, 0.33 (29%) in optB88-vdW and 0.29 (25%) in RPBE. In rev-vdW-DF2, all of them were too strong. RPBE's error is mostly that of NH₃ and two alkanes, which it binds too weakly or not at all. In rev-vdW-DF2, 7 differences between them of over 0.2 eV (0.61 on average) were 25% off, and 100% had the right sign. So rev-vdW-DF2 missed our pass mark (0.2 eV and 25%, with differences under 50% off and 85% right in sign). Trends between faces are barely tested. No measured case had a halogen, a precursor or a large ligand, or was on Mo or a compound."], "members": [{"member": "Co(0001)", "rev-vdW-DF2": 0.93, "r²SCAN+rVV10": 0.81, "optB88-vdW": 0.95, "RPBE": 0.93}, {"member": "Cu(111)", "rev-vdW-DF2": 0.6, "r²SCAN+rVV10": 0.58, "optB88-vdW": 0.62, "RPBE": 0.62}, {"member": "Ir(100)", "rev-vdW-DF2": 0.54, "r²SCAN+rVV10": 0.5, "optB88-vdW": 0.56, "RPBE": 0.55}, {"member": "Ir(111)", "rev-vdW-DF2": 0.86, "r²SCAN+rVV10": 0.85, "optB88-vdW": 0.92, "RPBE": 0.88}, {"member": "Ir(211)", "rev-vdW-DF2": 0.4, "r²SCAN+rVV10": 0.22, "optB88-vdW": 0.52, "RPBE": 0.79}, {"member": "Mo(110)", "rev-vdW-DF2": 0.81, "r²SCAN+rVV10": 0.76, "optB88-vdW": 0.82, "RPBE": 0.83}, {"member": "Mo(111)", "rev-vdW-DF2": 0.58, "r²SCAN+rVV10": 0.5, "optB88-vdW": 0.63, "RPBE": 0.5}, {"member": "Mo(321)", "rev-vdW-DF2": 0.5, "r²SCAN+rVV10": 0.5, "optB88-vdW": 0.49, "RPBE": 0.38}, {"member": "Ni(111)", "rev-vdW-DF2": 0.9, "r²SCAN+rVV10": 0.72, "optB88-vdW": 0.9, "RPBE": 0.92}, {"member": "Pt(111)", "rev-vdW-DF2": 0.8, "r²SCAN+rVV10": 0.8, "optB88-vdW": 0.85, "RPBE": 0.78}, {"member": "Rh(100)", "rev-vdW-DF2": 0.8, "r²SCAN+rVV10": 0.82, "optB88-vdW": 0.79, "RPBE": 0.7}, {"member": "Rh(111)", "rev-vdW-DF2": 0.98, "r²SCAN+rVV10": 0.95, "optB88-vdW": 1.0, "RPBE": 1.04}, {"member": "Rh(211)", "rev-vdW-DF2": 0.01, "r²SCAN+rVV10": -0.21, "optB88-vdW": 0.12, "RPBE": 0.39}, {"member": "Ru(0001)", "rev-vdW-DF2": 1.05, "r²SCAN+rVV10": 1.09, "optB88-vdW": 1.09, "RPBE": 1.06}, {"member": "Ru(10-11)", "rev-vdW-DF2": 0.6, "r²SCAN+rVV10": 0.57, "optB88-vdW": 0.61, "RPBE": 0.64}, {"member": "Ru(10-15)", "rev-vdW-DF2": 0.08, "r²SCAN+rVV10": -0.04, "optB88-vdW": 0.17, "RPBE": 0.32}, {"member": "W(110)", "rev-vdW-DF2": 1.0, "r²SCAN+rVV10": 0.96, "optB88-vdW": 1.02, "RPBE": 1.02}], "agreement": {"margin": 0.05, "all methods but RPBE": {"on_each_member's_sign": {"agree": 15, "disagree": 1, "too_close_to_tell": 1}, "on_each_pair's_order": {"agree": 108, "disagree": 2, "too_close_to_tell": 26}}, "all methods": {"on_each_member's_sign": {"agree": 15, "disagree": 1, "too_close_to_tell": 1}, "on_each_pair's_order": {"agree": 100, "disagree": 10, "too_close_to_tell": 26}}, "r²SCAN+rVV10 against rev-vdW-DF2": {"on_each_member's_sign": {"agree": 15, "disagree": 0, "too_close_to_tell": 2}, "on_each_pair's_order": {"agree": 112, "disagree": 2, "too_close_to_tell": 22}, "mean_difference": -0.0624, "mean_absolute_difference_as_percent_of_the_mean_size": 10.3, "mean_absolute_difference_in_changes_between_members_as_percent_of_their_mean_size": 25.0}, "optB88-vdW against rev-vdW-DF2": {"on_each_member's_sign": {"agree": 16, "disagree": 0, "too_close_to_tell": 1}, "on_each_pair's_order": {"agree": 116, "disagree": 0, "too_close_to_tell": 20}, "mean_difference": 0.0365, "mean_absolute_difference_as_percent_of_the_mean_size": 5.8, "mean_absolute_difference_in_changes_between_members_as_percent_of_their_mean_size": 12.7}, "RPBE against rev-vdW-DF2": {"on_each_member's_sign": {"agree": 16, "disagree": 0, "too_close_to_tell": 1}, "on_each_pair's_order": {"agree": 110, "disagree": 7, "too_close_to_tell": 19}, "mean_difference": 0.0535, "mean_absolute_difference_as_percent_of_the_mean_size": 13.5, "mean_absolute_difference_in_changes_between_members_as_percent_of_their_mean_size": 42.8}}}, {"quantity": "the barrier, as the rise from the reactants to the highest of them, the top and the products, in eV", "methods_and_checks": ["Plane-wave PAW DFT. rev-vdW-DF2 made the structures and vibrations, from starts that learned potentials proposed, and r²SCAN+rVV10, optB88-vdW and RPBE are single points on those structures. optB88-vdW is close kin to rev-vdW-DF2, so their agreement shows little, and RPBE has no dispersion, so it binds large fragments too weakly. A star marks what is adsorbed. Each fragment is alone in its cell on a clean face, where a film that grows is crowded and rough. Energies are electronic, with no zero-point energy unless they say so. Against 15 barriers of small molecules on Ru, Rh, Ir and NiAl, derived from measurements (three are those of functionals that match molecular beams, one of them RPBE), the mean absolute error was 0.41 eV (46% of the mean size) in rev-vdW-DF2, 0.50 (55%) in r²SCAN+rVV10, 0.35 (39%) in optB88-vdW and 0.16 (18%) in RPBE. On average rev-vdW-DF2 put the 7 from the gas 0.56 eV (77%) too low, the 5 splittings on the surface 0.29 eV (31%) too low and the 3 recombinations 0.28 eV (22%) too high. In rev-vdW-DF2, 29 differences between them of over 0.2 eV (0.87 on average) were 58% off, and 86% had the right sign. So rev-vdW-DF2 missed our pass mark (0.2 eV and 25%, with differences under 50% off and 85% right in sign). RPBE met it. Trends between faces are barely tested. No measured case had a halogen, a precursor or a large ligand, or was on Mo or a silicide."], "members": [{"member": "Co(0001)", "rev-vdW-DF2": 1.4, "r²SCAN+rVV10": 1.21, "optB88-vdW": 1.45, "RPBE": 1.43}, {"member": "Cu(111)", "rev-vdW-DF2": 1.12, "r²SCAN+rVV10": 1.18, "optB88-vdW": 1.18, "RPBE": 1.15}, {"member": "Ir(100)", "rev-vdW-DF2": 1.08, "r²SCAN+rVV10": 1.09, "optB88-vdW": 1.14, "RPBE": 1.15}, {"member": "Ir(111)", "rev-vdW-DF2": 1.69, "r²SCAN+rVV10": 1.81, "optB88-vdW": 1.71, "RPBE": 1.71}, {"member": "Ir(211)", "rev-vdW-DF2": 1.74, "r²SCAN+rVV10": 1.81, "optB88-vdW": 1.84, "RPBE": 2.19}, {"member": "Mo(110)", "rev-vdW-DF2": 1.51, "r²SCAN+rVV10": 1.51, "optB88-vdW": 1.55, "RPBE": 1.5}, {"member": "Mo(111)", "rev-vdW-DF2": 1.31, "r²SCAN+rVV10": 1.4, "optB88-vdW": 1.34, "RPBE": 1.12}, {"member": "Mo(321)", "rev-vdW-DF2": 1.18, "r²SCAN+rVV10": 1.25, "optB88-vdW": 1.21, "RPBE": 1.09}, {"member": "Ni(111)", "rev-vdW-DF2": 1.54, "r²SCAN+rVV10": 1.34, "optB88-vdW": 1.58, "RPBE": 1.59}, {"member": "Pt(111)", "rev-vdW-DF2": 1.66, "r²SCAN+rVV10": 1.81, "optB88-vdW": 1.7, "RPBE": 1.68}, {"member": "Rh(100)", "rev-vdW-DF2": 1.25, "r²SCAN+rVV10": 1.32, "optB88-vdW": 1.29, "RPBE": 1.26}, {"member": "Rh(111)", "rev-vdW-DF2": 1.73, "r²SCAN+rVV10": 1.82, "optB88-vdW": 1.76, "RPBE": 1.77}, {"member": "Rh(211)", "rev-vdW-DF2": 1.24, "r²SCAN+rVV10": 1.21, "optB88-vdW": 1.33, "RPBE": 1.58}, {"member": "Ru(0001)", "rev-vdW-DF2": 1.76, "r²SCAN+rVV10": 1.85, "optB88-vdW": 1.83, "RPBE": 1.82}, {"member": "Ru(10-11)", "rev-vdW-DF2": 1.48, "r²SCAN+rVV10": 1.55, "optB88-vdW": 1.45, "RPBE": 1.44}, {"member": "Ru(10-15)", "rev-vdW-DF2": 1.48, "r²SCAN+rVV10": 1.46, "optB88-vdW": 1.61, "RPBE": 1.85}, {"member": "W(110)", "rev-vdW-DF2": 1.45, "r²SCAN+rVV10": 1.54, "optB88-vdW": 1.49, "RPBE": 1.51}], "agreement": {"margin": 0.05, "all methods but RPBE": {"on_each_member's_sign": {"agree": 17, "disagree": 0}, "on_each_pair's_order": {"agree": 100, "disagree": 8, "too_close_to_tell": 28}}, "all methods": {"on_each_member's_sign": {"agree": 17, "disagree": 0}, "on_each_pair's_order": {"agree": 88, "disagree": 21, "too_close_to_tell": 27}}, "r²SCAN+rVV10 against rev-vdW-DF2": {"on_each_member's_sign": {"agree": 17, "disagree": 0}, "on_each_pair's_order": {"agree": 104, "disagree": 6, "too_close_to_tell": 26}, "mean_difference": 0.0318, "mean_absolute_difference_as_percent_of_the_mean_size": 5.8, "mean_absolute_difference_in_changes_between_members_as_percent_of_their_mean_size": 38.3}, "optB88-vdW against rev-vdW-DF2": {"on_each_member's_sign": {"agree": 17, "disagree": 0}, "on_each_pair's_order": {"agree": 116, "disagree": 0, "too_close_to_tell": 20}, "mean_difference": 0.0494, "mean_absolute_difference_as_percent_of_the_mean_size": 3.7, "mean_absolute_difference_in_changes_between_members_as_percent_of_their_mean_size": 14.5}, "RPBE against rev-vdW-DF2": {"on_each_member's_sign": {"agree": 17, "disagree": 0}, "on_each_pair's_order": {"agree": 102, "disagree": 12, "too_close_to_tell": 22}, "mean_difference": 0.0718, "mean_absolute_difference_as_percent_of_the_mean_size": 7.6, "mean_absolute_difference_in_changes_between_members_as_percent_of_their_mean_size": 63.7}}}]}